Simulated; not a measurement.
{"formula": "Ba2BiTcO6", "space_group": "I4/m", "property": "effective masses", "method": {"name": "r²SCAN without spin–orbit coupling or phonons, as the bare bands' conductivity masses, averaged over each edge's carriers at 300 K", "program": "The DFT code and BoltzTraP2 26.3.1", "known_error": "We have no test on magnets or on bands as narrow as its holes', whose masses depend strongly on the functional, and whose real carriers often hop as small polarons."}, "notes": ["A carrier's mass is the harmonic mean over directions.", "The distance to the next band is the least at one k-point, among the states within 0.1 eV of the edge.", "Spin–orbit coupling on its heavy atoms can change the masses markedly.", "The moments are held in their order, which a real crystal may have lost at 300 K. Another order, even of nearly the same energy, can halve or double a heavy mass.", "The remaining notes are on the crystal's structure and ground state.", "r²SCAN can choose the wrong magnetic order, or give one to a crystal that really has none."], "caution": "Some of these results are doubtful; see the notes after them.", "values": {"electron_mass_mₑ": 2.7, "electron_masses_by_direction_mₑ": {"in the ab plane": 1.8, "along c": 45}, "electron_density_of_states_mass_mₑ": 4.4, "effective_density_of_conduction_states_at_300_K_per_cm3": 2.3e+20, "distance_to_the_next_conduction_band_of_its_spin_eV": 0.76, "hole_mass_mₑ": 6.2, "hole_masses_by_direction_mₑ": {"in the ab plane": 4.8, "along c": 14}, "hole_density_of_states_mass_mₑ": 12, "effective_density_of_valence_states_at_300_K_per_cm3": 1.1e+21, "distance_to_the_next_valence_band_of_its_spin_eV": 0.0}, "structure": {"cell": {"a": 5.942, "c": 8.677}, "sites": [["Ba", "4d", 0, 0.5, 0.25], ["Bi", "2a", 0, 0, 0], ["Tc", "2b", 0, 0, 0.5], ["O", "4e", 0, 0, 0.2657], ["O", "8h", 0.2294, 0.3163, 0]], "relaxed_in": "r²SCAN", "starting_structure": "a calculated one, made by putting other elements into a structure from the Materials Project or the Crystallography Open Database and relaxing it with the learned potential PET-OMat"}, "ground_state": {"method": "r²SCAN", "program": "dft", "energy_above_hull_meV_per_atom": 49, "magnetic_order": "antiferromagnetic", "kind_of_order_is_decided_in_this_method": false}, "notes_on_the_results": {"notes": ["Two bands of one spin meet at the valence top, to within 5 meV.", "The gap of these bands, 0.19 eV, is well under HSE06's, 1.20, but HSE06 can overstate the gaps of such compounds, so either may be the nearer.", "The real crystal may be a metal, without these band edges.", "The magnetic cell is twice as large as the crystal's primitive cell. That folds the bands, so the next band can be the same one, brought from another wavevector.", "The remaining notes are on the crystal's structure and ground state.", "The crystal's relaxation began in space group P-1 with 10 atoms in the primitive cell, and ended within 0.03 Å of the higher symmetry of space group I4/m.", "Without a U, the gap in r²SCAN of a compound with moments on an open d shell can be several times too narrow."]}, "run_times": {"this_property": ["r²SCAN single point with band energies, 6 runs (20 atoms, 324 k-points, spin-polarised): from 59 s (bands at 1 k-point) to 3.0 min (bands at 320 k-points) on 16 vCPUs (Intel Xeon), summing to 11 min.", "BoltzTraP2, band interpolation and Boltzmann transport (20 atoms, 10 bands, 638 irreducible k-points): 7 s on 4 vCPUs (AMD EPYC).", "Together these used 2.9 vCPU-hours."]}}